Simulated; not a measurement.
{"formula": "Nb4FeGe", "space_group": "P4/mcc", "property": "altermagnetism and spin splitting", "method": {"name": "r²SCAN", "program": "dft", "known_error": "Its classing of a given order agreed with a second analysis for all 137 antiferromagnets in our tests, so it is as sure as the calculated order and structure."}, "notes": ["The remaining notes are on the crystal's structure and ground state.", "r²SCAN puts the magnetic metals Cr, Fe and Co too low in energy beside many of their compounds, so one that has been made can seem unstable, most of all where that element is among its competing phases.", "r²SCAN can give a metal moments that are too large, or that the real one lacks, and can choose the wrong order."], "structure": {"cell": {"a": 6.274, "c": 5.044}, "sites": [["Nb", "8m", 0.1486, 0.3326, 0], ["Fe", "2a", 0, 0, 0.25], ["Ge", "2c", 0.5, 0.5, 0.25]], "relaxed_in": "r²SCAN", "starting_structure": "a calculated one, made by putting other elements into a structure from the Materials Project or the Crystallography Open Database and relaxing it with the learned potential PET-OMat"}, "values": {"is_altermagnet": false, "largest_spin_moment_within_a_sphere_μB": 1.72}, "ground_state": {"method": "r²SCAN", "program": "dft", "energy_above_hull_meV_per_atom": 91, "magnetic_order": "antiferromagnetic"}, "notes_on_the_results": {"notes": ["In the calculated order, spins are parallel out to 5.04 Å, and opposed in half of the Fe–Fe pairs at 6.27 Å and in half at 6.76 Å. The real crystal's pattern can be another.", "It isn't an altermagnet, since a translation takes one spin's atoms to the other's, which makes the two spins' bands the same at every k-point. None of the orders that were searched is one."]}}